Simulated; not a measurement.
{"film": "amorphous In–Ga–Zn oxide (In:Ga:Zn = 5:1:6)", "defect": "one H in an oxygen vacancy", "method": "Plane-wave PAW DFT in VASP 6.6.1, with the potentials In_d, Ga_d_GW, Zn, O and H, at 450 eV, in a periodic amorphous cell of about 72 metal atoms, made self-consistent at the one k-point (¼, ¼, ¼). Each run begins with a rough one in PBEsol, which in a charged cell gives a BRMIX warning, as it starts from neutral atoms. Every run is a single point at a structure that r²SCAN relaxed in our DFT code, in a cell that a learned potential had quenched. A defect's structure is a minimum from a search about one site. It needn't be the lowest there, nor its charge the stable one. The cell has one defect for about 100 O, and a uniform background cancels any charge. Its O are matched to the perfect film's by the least movement, which also names any vacant site, and a distance from the defect is from the nearest of that site and its H. r²SCAN and LAK are meta-GGAs, and HSE06 is a screened hybrid. A shift is a core electron's binding energy, as XPS sees it, less its element's mean in the perfect cell. An initial-state shift has no hole, and is that of the depth of r²SCAN's 1s level, for the metals too. A shift with the hole comes from the cost in total energy of taking an electron from one atom's O 1s, In 3d, Ga 2p or Zn 2p shell and out of the cell, while the valence electrons relax, without spin, and the atoms and the other core electrons are held. That cost less the 1s level's depth is set against its mean over eight O, or two atoms of that metal, drawn at random from the perfect cell, and the difference is added to the initial-state shift. A defect's cell is aligned with the perfect one on the levels of the half of the atoms that lie furthest from the defect. The atoms described are any hydroxyl's O, the nearest metal to any H on metal and, where electrons are trapped, the nearby metal or pair of metals whose spheres gain most s electrons in r²SCAN. Beside an H, those must also match the metals that hold the electrons in our DFT code. If that leaves no O or no metal, the most changed one is added, which is that within 4 Å whose 1s level the defect moves most, up or down. In, Ga and Zn count as bonded to O within 2.65, 2.35 and 2.5 Å, and to H within 2.45, 2.2 and 2.25, and H to O within 1.3.", "film's_making": "The film is modelled by 7 cubic, periodic and stoichiometric cells of 162 atoms, with no surface and no hydrogen of their own. A learned potential cooled each from a melt, at 10 K/ps from 1,900 to 700 K, at no pressure. 1 more of this film's cells was dropped for beginning to crystallise. r²SCAN relaxed the cells to zero pressure, though a cube keeps a shear stress of about 1 GPa, and aged them: it put a vacancy (neutral, and +2) or a proton at each O, or a hydride beside each metal atom, relaxed, undid that and relaxed again, and kept any form that was over 0.04 eV lower with no O–O or metal–metal bond. A wider search can still find lower ones. A sputtered or ALD film isn't made so, and its structure may differ.", "known_errors": "An initial-state shift can have the wrong sign beside a defect: in our first 450 or so defects, r²SCAN's hole added 0.4 to 1.0 eV at a hydroxyl, and took 0.3 to 1.0 eV from a metal with trapped electrons, 0.2 ± 0.1 from a hydride's metal and 0.1 ± 0.2 from an O beside a vacancy. Beside a charged defect that was alone, with no free carriers, the shifts would be roughly 0.2 eV higher for each positive charge and lower for each negative one, which can be 100% of them, and that isn't added. The few drawn atoms leave the zero of the shifts with a hole unsure by about 0.04 eV, or 8% of a shift of 0.5 eV. In five defects' cells, a cutoff of 600 eV or four k-points moved r²SCAN's shifts by at most 0.01 eV, or 2% of their mean size. Between gases, such shifts were within about 5% of those of PySCF with all electrons, though each metal had only two or three gases. No larger cell was tried, and no second code has repeated a film.", "lab_check": "Against hydroxyls' measured O 1s shifts in eight crystalline hydroxides and oxyhydroxides, r²SCAN's were 14% (0.16 eV) off on average, mostly too small, which passes our bar of 25%. LAK's and HSE06's were 12% off. In amorphous InGaZnO₄, ZnGa₂O₄ and ZnAl₂O₄, seven separations of O 1s from a metal's line, less the same in that metal's own oxide, were 92% (0.23 eV) off in r²SCAN, which misses that bar, though the sources themselves scatter by 0.1 to 0.3 eV. The shifts of metal–metal bonds in GaSe and InSe had the right sign and were 33% too small, but are too few for a test. No shift at a vacancy or a hydride was checked.", "series": "XPS shifts: single H atoms in oxygen vacancies in amorphous In–Ga–Zn oxide (In:Ga:Zn = 5:1:6)", "cell": {"name": "cell 6, site 130, from a later search", "atoms_with_no_defect": "In30 Ga6 Zn36 O90", "side_Å": 12.75, "film's_density_g/cm³": 6.14}, "charge": "−1", "hydrogen_is": "H on metal", "metals_about_the_vacant_site_in_the_perfect_film": "InZn2", "atoms_within_4_Å_of_the_defect_or_described_below,_by_their_numbers_in_this_cell,_xyz_in_Å": "the vacant site: -2.35 -0.59 0.24; H 161: 0.00 0.00 0.00; Zn 56: -3.74 -0.90 -0.37; Zn 68: -2.39 1.01 0.30; In 15: -0.46 -1.58 -0.76; Zn 39: -0.02 0.99 -1.93; O 78: -1.01 2.08 -0.64; In 14: 2.39 0.38 -0.05; O 118: 1.68 -1.92 -0.12; Zn 61: -1.91 -2.50 2.17; O 107: 1.90 0.06 2.00; O 150: -3.94 -2.70 1.14; O 146: -1.19 -3.13 0.43; O 137: -1.45 1.38 2.08; O 159: -0.62 -0.75 -2.68; O 126: -3.61 -2.34 -1.64; O 153: 1.87 1.02 -1.97; Zn 45: -4.39 -1.18 2.27; Zn 49: -0.38 3.02 1.00; O 105: -2.80 -1.24 3.44; In 24: 1.59 -2.09 2.08; In 27: 0.35 1.16 3.14; O 101: -5.72 -0.53 -0.02; O 95: -4.66 0.78 2.39; Zn 65: -5.20 1.31 0.60; O 149: -3.83 2.59 -0.07; In 7: -3.03 -4.04 -0.30; In 25: -2.93 0.90 3.68; O 119: 1.20 2.87 2.29; O 143: 0.20 -3.29 -2.08; O 136: -0.16 -2.26 3.22", "about_this_form": ["A wider search in r²SCAN has since found a lower form at this site and charge.", "In r²SCAN this form's highest filled level lies over the conduction edge or within 0.3 eV of it, so in a larger cell the band may take its electrons.", "Its H is bonded as at charge +1, and metals nearby trap the two further electrons. Except in Ga-rich films with no In, such forms nearly always lie over their site's form at +1 in HSE06, even with the Fermi level at the conduction edge."], "atoms": [{"line": "O 1s of atom 101", "is": "the most changed O within 4 Å", "neighbours_(and_how_many_O_each_metal_has)": "Zn at 2.01 Å (4 O), Zn at 2.03 Å (5 O), Zn at 2.04 Å (3 O), Zn at 2.05 Å (5 O)", "from_the_defect_Å": 3.37, "in_the_perfect_film": "Zn at 1.90 Å (4 O), Zn at 1.98 Å (5 O), Zn at 2.00 Å (4 O), Zn at 2.07 Å (5 O)", "moved_from_there_Å": 0.14, "initial-state_shift_in_r²SCAN_eV": -0.35, "of_which_the_change_from_the_perfect_film_eV": -0.42, "shift_with_the_hole_eV": {"r²SCAN": -0.55, "LAK": -0.58, "HSE06": -0.62}}, {"line": "In 3d of atom 15", "is": "the nearest metal to an H on metal", "neighbours": "O at 2.09, 2.11, 2.25 and 2.26 Å; H at 1.82 Å; nearest metal Zn at 2.86 Å", "from_the_defect_Å": 1.82, "in_the_perfect_film": "O at 2.09, 2.09, 2.11, 2.13 and 2.29 Å; nearest metal Zn at 2.99 Å", "moved_from_there_Å": 0.44, "initial-state_shift_in_r²SCAN_eV": 0.41, "of_which_the_change_from_the_perfect_film_eV": 0.52, "shift_with_the_hole_eV": {"r²SCAN": 0.07, "LAK": 0.06, "HSE06": 0.08}}, {"line": "Zn 2p of atom 56", "is": "a metal with a share of the trapped electrons", "neighbours": "O at 1.92, 2.04 and 2.36 Å; nearest metal Zn at 2.43 Å", "from_the_defect_Å": 1.55, "in_the_perfect_film": "O at 1.90, 1.92, 1.93 and 2.12 Å; nearest metal Zn at 2.77 Å", "moved_from_there_Å": 0.46, "s_electrons_gained_in_r²SCAN": 0.09, "initial-state_shift_in_r²SCAN_eV": 0.7, "of_which_the_change_from_the_perfect_film_eV": 0.61, "shift_with_the_hole_eV": {"r²SCAN": -0.04, "LAK": -0.06, "HSE06": -0.12}}, {"line": "Zn 2p of atom 68", "is": "a metal with a share of the trapped electrons", "neighbours": "O at 1.99, 2.06 and 2.17 Å; nearest metal Zn at 2.43 Å", "from_the_defect_Å": 1.6, "in_the_perfect_film": "O at 1.90, 1.98, 1.99 and 2.00 Å; nearest metal Zn at 2.75 Å", "moved_from_there_Å": 0.37, "s_electrons_gained_in_r²SCAN": 0.08, "initial-state_shift_in_r²SCAN_eV": 0.49, "of_which_the_change_from_the_perfect_film_eV": 0.72, "shift_with_the_hole_eV": {"r²SCAN": -0.16, "LAK": -0.17, "HSE06": -0.24}}], "other_atoms_within_4_Å": {"columns": "the atom (and its neighbours), its distance from the defect in Å, its initial-state shift in r²SCAN, and the change in that from the perfect film, in eV", "rows": ["Zn 39 (4 O and 1 H, was 4 O) 2.17 -0.18 -0.14", "O 78 (InZn3) 2.40 -0.10 -0.22", "In 14 (5 O and 1 H, was 5 O) 2.42 0.07 0.21", "O 118 (In5, was In3) 2.55 -0.23 0.12", "Zn 61 (5 O) 2.75 0.11 0.02", "O 107 (In4) 2.76 0.34 0.29", "O 150 (In2Zn3) 2.79 0.00 -0.07", "O 146 (In2Zn, was In3Zn) 2.80 0.29 0.20", "O 137 (In2Zn2) 2.85 -0.17 0.03", "O 159 (In2Zn2) 2.85 -0.15 -0.19", "O 126 (InZn3) 2.86 -0.14 -0.07", "O 153 (InZn2) 2.90 -0.36 -0.04", "Zn 45 (4 O) 2.94 0.21 -0.06", "Zn 49 (5 O) 3.20 -0.10 -0.08", "O 105 (InZn3) 3.30 -0.23 -0.01", "In 24 (5 O) 3.35 -0.18 0.17", "In 27 (5 O) 3.37 0.62 0.00", "O 95 (In2Zn2) 3.44 0.23 -0.10", "Zn 65 (4 O) 3.44 -0.18 -0.14", "O 149 (In2Zn2) 3.52 -0.27 -0.32", "In 7 (6 O) 3.55 -0.10 0.02", "In 25 (6 O) 3.80 -0.35 0.04", "O 119 (In2Zn2) 3.86 -0.21 0.06", "O 143 (In3Ga) 3.90 0.11 -0.07", "O 136 (In3Zn) 3.94 0.07 0.11"]}, "initial-state_shifts_in_r²SCAN_of_the_cell's_89_O": {"mean_change_from_the_perfect_film_of_the_16_within_4_Å_eV": -0.04, "greatest_eV": {"here": 1.0, "at_the_same_sites_in_the_perfect_film": 0.93}, "number_over_+0.8_eV": {"here": 1, "at_the_same_sites_in_the_perfect_film": 1}}, "rough_addition_to_the_shifts_beside_the_defect_if_it_were_alone,_with_no_background_or_free_carriers,_as_a_point_charge_in_the_film's_calculated_static_permittivity_eV": -0.19, "mean_seconds_for_one_hole_on_16_vCPUs,_with_the_last_two_starting_from_r²SCAN's_orbitals": {"the start in PBEsol": 239, "r²SCAN": 462, "LAK": 532, "HSE06": 2820}, "run_times": ["r²SCAN ground state, with core levels and field gradients, in VASP, 2 runs (162 atoms): 581 to 634 s each on 16 vCPUs (AMD EPYC, Intel Xeon).", "single points with a core hole in r²SCAN, then LAK, then HSE06, in VASP, 4 runs (162 atoms): 3,544 to 4,552 s each on 16 vCPUs (AMD EPYC, Intel Xeon).", "LAK ground state, with core levels and field gradients, in VASP (162 atoms): 630 s on 16 vCPUs (Intel Xeon).", "HSE06 ground state, with core levels and field gradients, in VASP (162 atoms): 3,743 s on 16 vCPUs (AMD EPYC)."]}